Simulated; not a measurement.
{"material": "Tl on AlAs(110)", "family": "semiconductors under one contact", "design": {"semiconductor": "AlAs", "face": "(110)", "contact": "Tl"}, "name": "Tl on AlAs(110)", "semiconductor": "AlAs", "semiconductor_face": "(110)", "contact": "Tl", "contact_structure": "hcp", "contact_space_group": "P6_3/mmc", "spin": "none, so any magnetic order is left out", "terminating_element": null, "segregated_element": null, "method": "Periodic cells of alternating semiconductor and contact, each with two interfaces and its own orientation of the contact, which takes the strain. The learned potential PET-MAD chose each cell's endings and arrangement. Our DFT code then relaxed all but the semiconductor's middle in r²SCAN (PAW, 480 eV). A barrier joins r²SCAN's Fermi level to the bulk's HSE06 band edges through the electrostatic potential in that middle, with spin–orbit coupling in the valence edge. It and the interface energy are means of the cell's two interfaces. The interface energy is against the bulk semiconductor and the strained contact, whose strain energy is the learned potential's, at the chemical potentials given, which are in the middle of any range that is left free, and against the pure element for any added atoms. That with no reservoir has each cell at the potentials that favour it least, of those that the two crystals allow. A relaxation has settled once its forces are under 0.12 eV/Å and the next step promises under 0.03 eV, or once they are under 0.35 eV/Å and two steps have gained under 0.03 eV.", "check_against_measurements": {"summary": "The calculated electron barriers were compared with 84 published values, for cleanly laid metals and a few silicides on 16 semiconductors, and their difference between two semiconductors under one contact was 0.42 eV off (root mean square), or 0.38 eV without two partly finished cases. Diamond, SiC, GaN and ZnO were then set aside, as their barriers had been 0.6 to 1.2 eV off in separate checks of changing the contact, and on the other eleven it was 0.30 eV off, against 0.58 eV for predicting none, with barriers that were 0.16 eV too low on average, and nearly 0.4 eV on ZnS, ZnTe and CdTe. The difference between two contacts on one III–V crystal was worse than predicting none, and so was that between two nitrides or other such compounds on Si or Ge. On Ge, counting a later comparison, six of the seven contacts that were calculated under 0.35 eV measure 0.49 to 0.60. The ordered alloys, InAs, GaSb, AlSb, AlP, BP, BAs, BeTe, CdSe, the polar faces of CdS, compound contacts on any of these but Si and Ge, hole barriers, interface energies and the effect of changing the face are unchecked.", "properties": {"electron barrier": {"bar": "missed, with an error in a change of 0.42 eV, against a bar of 0.40 and 1.50 for predicting no change, once two partly finished cases are counted", "least_change_taken_as_resolved": "0.45 eV"}}, "failed": {"a barrier's change between two contacts on one III–V crystal": "an error in a change of 0.22 eV, against a bar of 0.40 and 0.17 for predicting no change", "a barrier's change between two nitrides or other such compounds on Si or Ge": "an error in a change of 0.36 eV, against a bar of 0.40 and 0.26 for predicting no change"}}, "notes": ["with one cell, the barrier is that of the arrangement found, and another search could give a different one", "arsenic's chemical potential is against its layers as r²SCAN relaxed them, which lie much further apart than in grey arsenic", "every interface is clean and at 0 K; the search lets the outer 3 to 4 Å of each crystal mix, which for a reactive metal can take up most or all of the contact, as that may be only 11 Å thick", "the search is short and can miss the lowest arrangement, and the barriers have no image lowering or band bending", "the k-mesh is shifted to leave out the zone's centre, so states at a band's very edge aren't sampled; a negative barrier means that the Fermi level lies in the band, and its size is rough", "VASP supplied the band edges' small steps from the k-mesh to the true extrema, and the spin–orbit shift"], "electron_barrier_eV": 0.95, "hole_barrier_eV": 1.05, "hse06_band_gap_eV": 1.99, "interface_energy_J_per_m2": 0.88, "interface_energy_with_no_reservoir_J_per_m2": 0.88, "values_are": "means over the cells", "cells_without_a_result": 0, "barrier_standard_error_eV": 0.14, "barrier_standard_error_is": "from the 0.14 eV by which such a contact's cells usually scatter", "chemical_potentials_against_the_elements_eV": {"Al": -0.63, "As": -0.63, "Tl": 0.0}, "cells": [{"contact_face": "(10-11)", "contact_strains_percent": [6.0, -4.3], "area_angstrom2": 45.6, "formula": "Al26As26Tl20", "electron_barrier_eV": 0.95, "hole_barrier_eV": 1.05, "interface_energy_J_per_m2": 0.88, "k_mesh": [4, 4, 1], "largest_force_eV_per_angstrom": 0.058, "relaxation_settled": true, "thickest_mixed_layer_angstrom": 0.0, "contact_atoms": 20, "contact_atoms_over_3.6_angstrom_from_the_semiconductors": 12, "structure_from_the_learned_potential": {"lattice_angstrom": [[4.014, 5.676, 0.0], [-4.014, 5.676, 0.0], [0.043, 5.575, 40.201]], "species": ["Tl", "Tl", "Tl", "Tl", "Tl", "Tl", "Tl", "Tl", "As", "As", "Al", "Al", "As", "As", "Al", "Al", "Al", "Al", "As", "As", "Al", "As", "Al", "As", "Al", "As", "Al", "As", "Al", "As", "Al", "As", "Al", "As", "Al", "As", "Al", "As", "Al", "As", "Al", "As", "Al", "As", "Al", "As", "Al", "As", "As", "As", "Al", "Al", "Al", "Al", "As", "As", "Al", "Al", "As", "As", "Tl", "Tl", "Tl", "Tl", "Tl", "Tl", "Tl", "Tl", "Tl", "Tl", "Tl", "Tl"], "cartesian_positions_angstrom": [[2.015, 5.469, -17.554], [0.013, 2.617, -17.304], [-0.076, 8.271, -17.286], [-2.079, 5.381, -17.339], [1.956, 7.986, -14.724], [0.1, 5.22, -14.853], [-2.006, 7.788, -14.662], [-0.161, 10.955, -14.796], [0.012, 4.342, -12.098], [0.002, 10.006, -12.082], [2.019, 8.647, -11.921], [-2.005, 8.63, -11.916], [2.012, 7.091, -10.048], [-2.004, 7.083, -10.038], [0.006, 5.679, -10.045], [0.002, 11.355, -10.038], [2.01, 8.518, -8.022], [-2.006, 8.517, -8.02], [0.003, 4.261, -8.041], [0.002, 9.935, -8.038], [0.0, 0.0, -6.021], [-2.007, 7.095, -6.021], [0.0, 5.676, -6.021], [2.007, 7.095, -6.021], [2.007, 2.838, -4.014], [0.0, 9.934, -4.014], [2.007, 8.514, -4.014], [0.0, 4.257, -4.014], [0.0, 0.0, -2.007], [-2.007, 7.095, -2.007], [0.0, 5.676, -2.007], [2.007, 7.095, -2.007], [-2.007, 8.514, 0.0], [0.0, 9.934, 0.0], [-2.007, 2.838, 0.0], [0.0, 4.257, 0.0], [0.0, 0.0, 2.007], [-2.007, 7.095, 2.007], [0.0, 5.676, 2.007], [2.007, 7.095, 2.007], [2.007, 2.838, 4.014], [0.0, 9.934, 4.014], [-2.007, 2.838, 4.014], [0.0, 4.257, 4.014], [0.0, 0.0, 6.021], [-2.007, 7.095, 6.021], [0.0, 5.676, 6.021], [2.007, 7.095, 6.021], [-0.002, 9.93, 8.031], [-0.003, 4.257, 8.036], [-2.01, 8.516, 8.023], [2.005, 8.514, 8.022], [-0.005, 11.347, 10.034], [-0.008, 5.672, 10.042], [2.002, 7.076, 10.039], [-2.014, 7.082, 10.046], [-2.019, 8.642, 11.916], [2.005, 8.626, 11.914], [-0.002, 10.0, 12.078], [-0.011, 4.337, 12.097], [0.117, 11.006, 14.766], [-1.981, 8.025, 14.722], [1.979, 7.855, 14.679], [-0.117, 5.276, 14.829], [-0.027, 2.636, 17.289], [2.051, 5.409, 17.325], [0.023, 8.281, 17.31], [-2.058, 5.453, 17.524], [0.114, 5.351, 20.037], [2.043, 8.201, 20.101], [-2.044, 8.115, 20.105], [-0.117, 10.962, 20.139]]}, "structure_relaxed_in_r2scan": {"lattice_angstrom": [[4.014, 5.676, 0.0], [-4.014, 5.676, 0.0], [-0.09, 5.274, 39.688]], "species": ["Tl", "Tl", "Tl", "Tl", "Tl", "Tl", "Tl", "Tl", "As", "As", "Al", "Al", "As", "As", "Al", "Al", "Al", "Al", "As", "As", "Al", "As", "Al", "As", "Al", "As", "Al", "As", "Al", "As", "Al", "As", "Al", "As", "Al", "As", "Al", "As", "Al", "As", "Al", "As", "Al", "As", "Al", "As", "Al", "As", "As", "As", "Al", "Al", "Al", "Al", "As", "As", "Al", "Al", "As", "As", "Tl", "Tl", "Tl", "Tl", "Tl", "Tl", "Tl", "Tl", "Tl", "Tl", "Tl", "Tl"], "cartesian_positions_angstrom": [[2.062, 5.776, -17.735], [0.287, 2.573, -17.12], [-0.266, 8.007, -16.85], [-2.149, 5.046, -16.911], [2.094, 8.043, -14.716], [0.259, 5.138, -14.886], [-2.292, 7.253, -14.324], [-0.603, 10.651, -14.899], [0.011, 4.388, -12.081], [-0.006, 10.022, -12.121], [2.023, 8.679, -11.963], [-2.02, 8.656, -11.88], [2.014, 7.124, -10.056], [-2.01, 7.096, -10.002], [0.011, 5.71, -10.034], [-0.007, 11.37, -10.063], [2.011, 8.529, -8.029], [-2.008, 8.53, -8.01], [0.003, 4.276, -8.031], [-0.001, 9.949, -8.044], [0.0, 0.0, -6.021], [-2.007, 7.095, -6.021], [0.0, 5.676, -6.021], [2.007, 7.095, -6.021], [2.007, 2.838, -4.014], [0.0, 9.934, -4.014], [2.007, 8.514, -4.014], [0.0, 4.257, -4.014], [0.0, 0.0, -2.007], [-2.007, 7.095, -2.007], [0.0, 5.676, -2.007], [2.007, 7.095, -2.007], [-2.007, 8.514, 0.0], [0.0, 9.934, 0.0], [-2.007, 2.838, 0.0], [0.0, 4.257, 0.0], [0.0, 0.0, 2.007], [-2.007, 7.095, 2.007], [0.0, 5.676, 2.007], [2.007, 7.095, 2.007], [2.007, 2.838, 4.014], [0.0, 9.934, 4.014], [-2.007, 2.838, 4.014], [0.0, 4.257, 4.014], [0.0, 0.0, 6.021], [-2.007, 7.095, 6.021], [0.0, 5.676, 6.021], [2.007, 7.095, 6.021], [0.011, 9.957, 8.034], [0.004, 4.272, 8.041], [-1.995, 8.531, 8.032], [2.011, 8.531, 8.011], [0.028, 11.397, 10.036], [0.001, 5.692, 10.058], [2.011, 7.094, 10.001], [-1.982, 7.135, 10.065], [-1.964, 8.692, 11.977], [2.006, 8.652, 11.878], [0.035, 10.084, 12.086], [0.006, 4.337, 12.105], [0.347, 10.674, 14.924], [-1.962, 8.038, 14.738], [1.813, 7.331, 14.371], [-0.519, 5.084, 14.856], [-0.241, 2.457, 16.868], [1.933, 5.138, 16.859], [0.178, 8.149, 17.173], [-2.02, 5.652, 17.725], [0.547, 5.998, 19.828], [2.481, 8.549, 19.84], [-2.501, 8.113, 19.908], [-0.387, 10.486, 19.772]]}}], "run_times": ["structure search with the learned potential PET-MAD (72 atoms): 343 s on 16 vCPUs (AMD EPYC).", "r²SCAN relaxation in our DFT code (72 atoms): 97 s on 16 vCPUs (AMD EPYC).", "r²SCAN single point in our DFT code (72 atoms): 100 s on 16 vCPUs (AMD EPYC)."]}